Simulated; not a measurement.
{"formula": "Hf2Ni3Zn2", "space_group": "R-3m", "property": "magnetic ground state among collinear orders", "method": {"name": "r²SCAN", "program": "dft", "known_error": "On metals of V to Ni other than oxides and halides in our tests, it told rightly whether a magnet has a net moment or is an antiferromagnet in 82 of 96, made strong magnets' net moments 14% too large on average, and gave moments to 13 of 22 that have no magnetic order. Its competing phases and elements may have used any of our builds. Put on one zero, their energies agreed within 0.13 meV per atom in nine of ten, but about one magnetic run in fifty ended in another state."}, "notes": ["The moments are spins alone, and a site's is that within a sphere whose radius is about 0.4 of its atom's shortest bond.", "A label such as Ni1 counts that element's sites, in the structure's order.", "The values with spin–orbit coupling rest on a further run, with no atom moved and the spins started along c. All the others leave it out.", "The polarisation is averaged over about 0.1 eV.", "Moments that are too large can reverse the polarisation's sign, as they do in iron.", "In our tests r²SCAN made most magnetic metals' net moments too large, a few by over half. A weak moment can be several times too large, and even a large one may not be real."], "caution": "Some of these results are doubtful; see the notes after them.", "structure": {"cell": {"a": 4.355, "c": 18.997}, "sites": [["Hf", "6c", 0, 0, 0.3911], ["Ni", "3a", 0, 0, 0], ["Ni", "6c", 0, 0, 0.2572], ["Zn", "6c", 0, 0, 0.1323]], "relaxed_in": "r²SCAN", "starting_structure": "a calculated one from the Alexandria database"}, "values": {"magnetic_order": "ferromagnetic", "kind_of_order_is_decided_in_this_method": true, "net_moment_μB_per_formula_unit": 0.47, "magnetisation_T": 0.053, "site_moments_μB": {"Ni1": 0.39}, "spin_polarisation_at_fermi_level_percent": 35, "with_spin_orbit": {"sizes_of_spin_moments_μB": {"Ni": {"from": 0.0, "to": 0.31}}, "net_spin_moment_μB_per_formula_unit": 0.38}, "without_it_on_the_same_k_points": {"sizes_of_spin_moments_μB": {"Ni": {"from": 0.0, "to": 0.35}}, "net_spin_moment_μB_per_formula_unit": 0.41}, "list_of_orders": [{"order": "parallel spins", "energy_meV_per_magnetic_atom": 0}, {"order": "spins opposed in 2/3 of the Ni1–Ni1 pairs at 4.36 Å (0.3 μB on Ni)", "energy_meV_per_magnetic_atom": 5.7}, {"order": "no moments", "energy_meV_per_magnetic_atom": 8.6}]}, "ground_state": {"method": "r²SCAN", "program": "dft", "energy_above_hull_meV_per_atom": 70}, "notes_on_the_results": {"notes": ["By their coarse meshes of k-points, the list's energies can be several meV off.", "DFT often gives a metal weak moments that the real one lacks, so this one's may not be real.", "This is the lowest state found from seven collinear starts. The list's distances and energies, per magnetic atom, are from rougher runs with fewer k-points, on the structure relaxed from parallel spins. With the full k-points, and relaxed only where that promised a gain, the best other state lies 4.8 meV per magnetic atom higher. The atoms that count as magnetic here are 1/3 of the Ni."]}}